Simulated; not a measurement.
{"molecule": "MoCl3(OEt)", "what": "The cross section and rate for the ionisation of trichloro(ethoxo)molybdenum by electrons, with its polarisability, in the gas", "formula": "C2H5Cl3MoO", "ligands": {"OEt": "ethoxo"}, "about": "Each species is calculated as one molecule in vacuum, in its lowest form found. Molecules are chosen to fill series, and some have never been made.", "series": ["The ions of MCl3(OEt), in the gas", "The ions of MoCl3X, in the gas", "The ions of MoClₙ(OEt), in the gas"], "method": {"structure": "The lowest form found of the neutral, a triplet, from starts that the learned potential OrbMol-v2 proposed. It was relaxed in ωB97X-D3(BJ), in PySCF.", "cross_section": "The binary-encounter-Bethe (BEB) model of Kim and Rudd (Phys. Rev. A 50, 3954), a formula with no fitted constant, on the binding and kinetic energies of Hartree–Fock orbitals from PySCF 2.15.1. Those are in def2-TZVP. The level with the largest share (86%) of the orbital that ωB97X-D3(BJ)'s ion lacks is moved to ωB97M-V's vertical ionisation energy, as is any that lies above that, and the others keep Hartree–Fock's energies, which are often too deep. The rates depend strongly on those levels, so they're rougher than the peak. It's the total over all the ions that a collision gives, but leaves out excitation followed by autoionisation. Orbitals of like energies are listed together. Atoms beyond Ne have that basis uncontracted, and SBKJC core potentials, after Huo and Kim (Chem. Phys. Lett. 319, 576). Ionisation from those cores is left out.", "on_G₀W₀'s_levels": "The same sum, on ωB97X-D3(BJ)'s orbitals in that basis, with their binding energies from PySCF's G₀W₀ (density-fitted, by analytic continuation), and with no level moved. Each estimates a band of the photoelectron spectrum, without spin–orbit coupling, though beyond about 20 eV a real band often breaks up into satellites. Levels that DFT puts deeper than 40 eV only keep DFT's energies, and are marked so. A level's make-up is Löwdin's, in the free atoms' orbitals. Each spin has levels of its own, which only roughly stand for the ion's multiplets.", "dipole_and_polarisability": "ωB97M-V without its VV10 term, in PySCF, with all electrons in x2c-TZVPPall and diffuse functions. The polarisability is the electronic part alone, from the dipole in small static fields."}, "checks_against_measurements": ["On 1 measured peak cross section of a transition metal's compound, BEB on Hartree–Fock's levels is off by 0.30 Å² (2.0%), but that is too few to judge. BEB on G₀W₀'s levels is off by 9.7%.", "The rates, and the cross sections away from the peak, aren't checked.", "On 23 measured first photoelectron bands of transition metals' compounds (mostly closed shells), G₀W₀ is off by a mean of 0.25 eV (2.6%) and at most 0.7 eV, which passes the limit of 5% that was set beforehand. Their deeper levels aren't checked.", "On 16 measured polarisabilities (of hydrides, halides, three metallocenes and OsO4), ωB97M-V is off by a mean of 0.31 Å³ (3.6%), which passes the limit of 6% that was set beforehand, as do its trends. It had no case like this one, so this counts as unchecked."], "vertical_ionisation_energy_eV": {"ωB97M-V": 8.48, "PBE0-D3(BJ)": 8.28, "r²SCAN-D4": 7.99, "B2GP-PLYP-D3(BJ)": 8.01, "CCSD(T)": 8.2}, "Hartree–Fock_orbitals_[binding_eV,kinetic_eV,electrons]": [[11.0, 47.3, 1, "moved to the ionisation energy"], [11.1, 45.6, 1], [12.2, 24.3, 1], [12.5, 29.8, 1], [12.6, 26.0, 2], [12.8, 29.7, 2], [13.3, 29.8, 3], [13.5, 22.6, 1], [13.5, 32.0, 1], [13.8, 29.1, 1], [14.0, 34.3, 1], [14.0, 39.9, 1], [14.5, 28.2, 5], [14.7, 31.0, 1], [15.4, 33.1, 2], [15.7, 35.5, 2], [16.2, 36.3, 1], [16.4, 40.7, 1], [17.6, 47.7, 2], [18.4, 41.0, 1], [18.8, 42.2, 1], [18.9, 32.1, 2], [23.9, 40.5, 2], [28.5, 40.3, 2], [29.4, 15.9, 6], [37.1, 71.6, 2], [52.1, 50.3, 3], [56.1, 50.1, 3], [84.0, 33.2, 1], [87.1, 32.9, 1], [307.1, 435.9, 4], [560.6, 794.4, 2]], "BEB_cross_section_Å²": {"10 eV": 0.117, "12 eV": 0.304, "15 eV": 1.69, "20 eV": 5.94, "30 eV": 12.2, "50 eV": 17.6, "70 eV": 18.9, "100 eV": 18.7, "200 eV": 15.0, "500 eV": 8.89, "1000 eV": 5.41}, "its_peak": {"eV": 78, "Å²": 19.0}, "BEB_rate_coefficient_for_Maxwellian_electrons_m³_per_s": {"kT = 2 eV": {"value": 3e-16, "with_the_methods'_highest_and_lowest_ionisation_energies": [3e-16, 3.5e-16]}, "kT = 3 eV": {"value": 2.7e-15, "with_the_methods'_highest_and_lowest_ionisation_energies": [2.7e-15, 2.9e-15]}, "kT = 5 eV": {"value": 2.1e-14, "with_the_methods'_highest_and_lowest_ionisation_energies": [2.1e-14, 2.1e-14]}, "kT = 10 eV": {"value": 1.2e-13, "with_the_methods'_highest_and_lowest_ionisation_energies": [1.2e-13, 1.2e-13]}}, "on_G₀W₀'s_levels": {"G₀W₀_levels_[binding_eV,kinetic_eV,electrons,make-up]": [[8.6, 53.0, 2, "50% Mo 4d, 40% Cl 3p"], [11.2, 25.3, 1, "97% Cl 3p"], [11.4, 34.4, 1, "68% Cl 3p, 21% O 2p"], [11.6, 30.1, 3, "82% Cl 3p"], [11.7, 32.1, 1, "77% Cl 3p"], [12.1, 32.4, 3, "68% Cl 3p"], [12.3, 30.6, 1, "68% Cl 3p"], [12.4, 24.1, 1, "86% Cl 3p"], [12.7, 27.4, 1, "67% Cl 3p, 21% Mo 4d"], [12.7, 30.4, 1, "70% Cl 3p"], [12.8, 35.5, 1, "40% Cl 3p, 21% C 2p"], [13.3, 28.8, 4, "70% Cl 3p"], [13.4, 32.5, 3, "41% Cl 3p, 28% Mo 4d"], [13.5, 29.5, 1, "68% Cl 3p, 26% Mo 4d"], [14.5, 34.4, 4, "37% C 2p, 26% H 1s"], [15.8, 45.5, 2, "42% C 2p, 36% O 2p"], [16.8, 42.1, 2, "36% C 2p, 36% O 2p"], [17.2, 31.2, 2, "52% C 2p, 21% H 1s"], [21.4, 42.1, 2, "31% C 2s, 29% H 1s"], [24.6, 16.0, 6, "91% Cl 3s"], [25.0, 42.0, 2, "51% C 2s, 26% H 1s"], [31.3, 71.7, 2, "64% O 2s"], [46.9, 50.1, 3, "97% Mo 4p", "DFT's"], [48.5, 50.0, 3, "97% Mo 4p", "DFT's"], [74.8, 33.2, 2, "98% Mo 4s", "DFT's"], [281.1, 435.5, 4, "99% C 1s", "DFT's"], [524.4, 793.8, 2, "100% O 1s", "DFT's"]], "BEB_cross_section_Å²": {"10 eV": 0.185, "12 eV": 0.603, "15 eV": 3.2, "20 eV": 8.43, "30 eV": 15.6, "50 eV": 21.3, "70 eV": 22.5, "100 eV": 21.9, "200 eV": 17.3, "500 eV": 10.1, "1000 eV": 6.13}, "its_peak": {"eV": 73, "Å²": 22.5}, "BEB_rate_coefficient_for_Maxwellian_electrons_m³_per_s": {"kT = 2 eV": 5.2e-16, "kT = 3 eV": 4.4e-15, "kT = 5 eV": 3e-14, "kT = 10 eV": 1.6e-13}, "agreement": "Its first level, at 8.57 eV, is 1% above ωB97M-V's vertical ionisation energy. Its peak is 19% above that on Hartree–Fock's levels, and its rate at kT = 3 eV is 59% above theirs."}, "in_ωB97M-V": {"dipole_moment_D": 4.18, "mean_polarisability_Å³": 17.2}, "atoms_in_ωB97X-D3(BJ)_Å": "Mo 0.000 0.000 0.000; Cl -0.145 -0.453 2.191; Cl -2.093 -0.239 -0.798; Cl 0.609 2.167 -0.079; C 0.876 -0.400 -2.992; C 1.800 -1.107 -2.016; O 1.261 -1.134 -0.687; H 1.319 -0.401 -3.990; H 0.725 0.648 -2.707; H -0.094 -0.898 -3.045; H 2.772 -0.610 -1.960; H 1.956 -2.148 -2.306", "run_times": ["ωB97X-D3(BJ) relaxations of a neutral species, with its vibrations, and its single points in four functionals and with spin–orbit coupling, and its ions at that structure, its Hartree–Fock orbitals and its dipole in small fields, in PySCF (12 atoms): 4,245 s on 8 vCPUs (AMD EPYC).", "ωB97X-D3(BJ) single points of a neutral and its cation, with the neutral's Hartree–Fock orbitals and G0W0 levels, in PySCF (12 atoms): 241 s on 8 vCPUs (Intel Xeon)."]}